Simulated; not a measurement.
{"formula": "CsGdBeTe3", "space_group": "Cmcm", "property": "magnetic ordering temperature, exchange couplings and magnons", "method": {"name": "r²SCAN+rVV10 fit to collinear orders' energies, with a classical Monte Carlo", "program": "The DFT code and UppASD 6.0.2", "known_error": "Our tests had too few crystals with such spins to give its error."}, "notes": ["The couplings are from the energies of collinear orders, with the relaxed crystal held. 12 runs were made, in cells of up to 24 atoms. The k-meshes have 12 to 24 points.", "The Curie–Weiss temperature is much rougher than an ordering temperature, and can have the wrong sign where couplings compete.", "A coupling's neighbours are the number of such pairs that an atom of its first site has, on average.", "With the same couplings, quantum spins S would have mean-field and Curie–Weiss temperatures (S + 1)/S times as large as these classical ones.", "The model leaves out the spins' dipolar energy, which matters where they order at a few kelvin.", "The values leave out spin–orbit coupling.", "The remaining notes are on the crystal's structure and ground state.", "The gap in r²SCAN+rVV10 is typically 20 to 30% too narrow, by our tests.", "With spin–orbit coupling a gap in r²SCAN+rVV10 is usually too narrow, so it needn't be nearer the real one than the gap without.", "r²SCAN+rVV10 can choose the wrong magnetic order, or give one to a crystal that really has none."], "caution": "Some of these results are doubtful; see the notes after them.", "values": {"neel_temperature_K": 5.3, "mean_field_temperature_K": 13, "curie_weiss_temperature_K": -12, "model_keeps_the_order": true, "magnon_bandwidth_meV": 1.0, "fastest_magnon_speed_km_per_s": 0.73, "mean_spins_with_what_they_induce_μB": {"Gd": 7.0}, "chief_couplings": [{"pair": "Gd–Gd", "distance_Å": 4.31, "neighbours": 2, "spins": "opposed", "J_meV": -0.46}, {"pair": "Gd–Gd", "distance_Å": 5.82, "neighbours": 2, "spins": "opposed", "J_meV": -1.19}, {"pair": "Gd–Gd", "distance_Å": 7.25, "neighbours": 4, "spins": "parallel", "J_meV": 0.03}]}, "structure": {"cell": {"a": 4.31, "b": 16.76, "c": 11.647}, "sites": [["Cs", "4c", 0, 0.2619, 0.25], ["Gd", "4a", 0, 0, 0], ["Be", "4c", 0, 0.5412, 0.25], ["Te", "4c", 0, 0.9488, 0.25], ["Te", "8f", 0, 0.3787, 0.5723]], "relaxed_in": "r²SCAN+rVV10", "starting_structure": "a calculated one, made by putting other elements into a structure from the Materials Project or the Crystallography Open Database and relaxing it with the learned potential PET-OMat"}, "ground_state": {"method": "r²SCAN+rVV10", "program": "dft", "energy_above_hull_meV_per_atom": 29, "magnetic_order": "antiferromagnetic"}, "notes_on_the_results": {"notes": ["They are fitted to E = −Σ J e·e over pairs of unit vectors, so a positive J favours parallel spins. There are 4 couplings, out to 8.7 Å, which take in those of longer bonds. Of the couplings, 1 is too small to tell from none, and taken as none. The fit has no separate term for one bond within that reach, at 8.62 Å, so its coupling is either missing or taken in by others. The model lacks a coupling between spins two steps apart along a row of neighbours, at 8.6 Å, which no order in a merely doubled cell can show. The fit misses the energies by 0.06 meV per spin, where those energies span 3.3 meV per spin. So large a misfit could hide weak couplings that matter, so the results are rough.", "All of one atom's couplings add up to: Gd +3.44 meV. In such a sum each counts as positive where it favours this order. In the model, parallel spins lie 3.3 meV per spin above this order, with the structure held.", "In the model this order is stable against every small turn, so no spiral, canting or other order lies lower. But the coupling that the model lacks, two steps along a row, can turn such an order into a spiral, and usually lowers the ordering temperature. So a spiral isn't ruled out for the crystal.", "In one direction its order has next to no stiffness, since its layers or chains are hardly coupled or since couplings cancel, and a lone layer or chain of such spins never quite orders. So the Monte Carlo's figure is only an estimate: the temperature at which the order spreads across the finite sample that was simulated, or across one of its layers. Whether and where the real crystal orders would depend on its anisotropy and on quantum fluctuations, which are left out.", "The magnons are from linear spin-wave theory without anisotropy. The long waves' speed in the slowest direction couldn't be settled.", "The remaining notes are on the crystal's structure and ground state.", "The ground state's band edges weren't searched for again with spin–orbit coupling, so its gap with that may be too wide."]}, "run_times": {"this_property": ["r²SCAN+rVV10 single point, 10 runs (24 atoms, spin-polarised): from 8 s to 31 s (both of those: 12 k-points) on 16 vCPUs, summing to 3.6 min.", "r²SCAN+rVV10 single point, 2 runs (12 atoms, 24 k-points, spin-polarised): 28 to 43 s each on 4 vCPUs (Intel Xeon).", "UppASD, classical Heisenberg Monte Carlo temperature scan with the model's ground state and spin waves (4 spins and 16 couplings per cell, supercells of some thousands of spins): 30 s on 16 vCPUs (AMD EPYC).", "Together these used 71 vCPU-minutes."]}}